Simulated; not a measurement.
{"material": "amorphous SiO₂/largely crystalline HfO₂ with an oxide layer of 75% B and 25% Ag", "family": "dipole layers between amorphous silica and largely crystalline hafnia", "design": {"dopant": "Ag", "codopant": "B", "share": 75}, "added_cations_1e14_per_cm2": {"Ag": 1.81, "B": 5.44}, "method": "Learned potentials made this structure. NEP89 quenched the two films, and PET-MAD relaxed them, and then, with every mass set to 25 u, melted the middle of the stack at 5000 K, held it at 3200 K for 4.5 ps, cooled it to 1400 K in 9 ps and then to 100 K, and relaxed it. r²SCAN at 500 eV (PAW, Γ point, dipole correction) then relaxed it for up to 12 steps, towards 0.12 eV/Å. Atoms tagged 0 stayed where the potentials put them, and those tagged 2 moved as one body. The undoped stacks' and crystalline oxides' values were calculated beforehand in the DFT code, with the same PAW files. A threshold shift is the vacuum step of a blank, which is the same stack with a layer of HfO₂, less this stack's.", "check_against_measurements": "This method missed its check: for six elements, differences between mean shifts were 0.32 V off, where 0.25 was allowed and predicting no change gives 0.44. That supports a large change's direction, and not its size. The other quantities are unchecked. No measured shift was compared for Ag. No measured shift was compared for B.", "limits": "There is no silicon channel, gate metal or fixed charge, and the layer was put at the interface by hand. The potentials have no explicit long-range electrostatics. PET-MAD's energies favour large dipoles more than r²SCAN's do, so it probably exaggerates differences between layers. The slab's free faces can set its gap. The melt's height is fixed by an assumed volume for each oxide, which the added thickness mostly repeats.", "note": "This is one small glass. Its step scatters from glass to glass by 0.6 to 1.2 V, depending on the layer, so only the mean of many is a prediction. A state's shares are as the DFT code divides it among the atoms, and another division would give other shares.", "zero_of_the_shifts": "The blank only adds HfO₂ to HfO₂, which should shift nothing, yet its vacuum step lies 0.26 ± 0.05 V from that of the stack with no layer, for an unknown cause. So the zero of these shifts is unsure by about that much, and those from the blank were mostly more negative than the measured ones.", "threshold_shift_of_all_cells_V": {"mean": -0.613, "standard_error": 0.095, "cells": 127, "mean_from_the_stack_with_no_layer": -0.352}, "r2SCAN": {"vacuum_step_hafnia_less_silica_eV": -0.482, "slab_gap_eV": 3.499, "highest_filled_state_shares": {"O": 0.41, "Si": 0.01, "Hf": 0.01, "B": 0.01, "Ag": 0.56}, "lowest_empty_state_shares": {"O": 0.48, "Si": 0.08, "Hf": 0.02, "B": 0.01, "Ag": 0.4}, "threshold_shift_V": -1.042, "largest_force_left_eV_per_angstrom": 0.079, "dopants": {"Ag": {"effective_coordination_number": 2.32, "oxygen_bond_angstrom": 2.164, "share_of_its_oxygens_on_Si": 0.5, "share_of_its_oxygens_on_Hf": 0.5}, "B": {"effective_coordination_number": 2.96, "oxygen_bond_angstrom": 1.372, "share_of_its_oxygens_on_Si": 0.29, "share_of_its_oxygens_on_Hf": 0.71}}, "Si_O_Si_bridges": 45, "oxygens_on_one_Si": 6, "O_O_bonds": 0}, "structure_from_the_learned_potentials": {"cell_angstrom": [10.5, 10.5, 29.0], "elements": "O Si Si O O O Si O O O O Si O Si Si O Si Si O O O Si Si O O O O O O O O O Si O O O Si Si O O O Si O O O O Si O Si O Si O O O O Si O O Si Si O O Si Si O O Si O Si O O O Hf O O Hf O O Hf O O O Hf Hf Hf O O Hf O O Hf O O Hf O O O Hf O O O O O O Hf Hf O O O O O O O O O O O Hf Hf O O O O O O Hf Hf O O Hf O O Hf Hf Hf O O O O Hf O Hf Hf Hf O O B B O B B Ag B Ag O O O O O B O O", "tags": "110111100111101011111011101101111001010000000011000001100111110010010000122122112221122122111222111111122111211212221221112122122211222221111221111111111111111111", "positions_angstrom": [[1.562, 2.497, 9.767], [1.953, 8.109, 9.608], [0.545, 3.571, 9.057], [5.647, 6.275, 17.718], [10.493, 4.422, 10.293], [6.981, 10.056, 12.832], [4.972, 2.492, 11.821], [4.433, 6.752, 5.47], [5.133, 9.379, 5.966], [8.388, 9.371, 10.671], [4.831, 5.484, 9.714], [9.635, 5.544, 11.079], [9.272, 2.245, 13.102], [8.955, 9.348, 7.106], [5.462, 10.298, 13.296], [5.259, 4.156, 5.526], [1.23, 7.457, 12.384], [8.298, 9.286, 12.313], [2.728, 6.892, 12.419], [5.302, 2.113, 10.273], [8.574, 4.8, 12.073], [8.358, 6.497, 8.36], [4.008, 9.759, 11.036], [5.89, 3.696, 12.385], [3.355, 2.882, 11.742], [4.256, 7.725, 7.907], [8.941, 6.469, 9.9], [0.102, 6.312, 12.107], [6.817, 6.023, 8.284], [5.11, 1.326, 12.896], [9.624, 10.124, 12.783], [8.187, 7.79, 12.909], [5.926, 0.786, 9.556], [9.848, 2.943, 8.083], [9.446, 10.3, 8.32], [4.294, 9.387, 12.591], [4.066, 5.213, 5.904], [2.19, 1.857, 11.117], [5.896, 3.523, 7.936], [5.955, 1.586, 6.011], [10.474, 4.151, 5.793], [6.244, 3.152, 6.39], [1.408, 8.662, 8.143], [2.59, 8.597, 5.903], [10.284, 9.016, 6.181], [8.441, 7.936, 7.68], [6.979, 4.752, 11.789], [9.74, 1.132, 10.659], [6.064, 0.06, 6.624], [7.864, 3.404, 6.204], [1.165, 8.214, 6.61], [2.559, 4.74, 5.456], [1.379, 4.453, 7.96], [7.494, 1.048, 9.452], [3.021, 0.523, 10.816], [1.242, 4.994, 6.408], [0.971, 6.608, 6.439], [2.4, 6.541, 9.371], [10.058, 1.105, 12.258], [8.806, 0.166, 9.763], [5.508, 10.082, 10.533], [7.04, 4.301, 10.224], [9.262, 3.897, 6.868], [3.867, 6.323, 8.697], [3.398, 8.674, 10.066], [5.434, 0.229, 8.124], [4.122, 8.143, 6.309], [1.038, 8.334, 10.943], [6.134, 4.733, 8.998], [9.126, 5.378, 7.51], [7.634, 10.082, 6.467], [3.843, 5.244, 7.503], [4.221, 1.573, 17.761], [5.551, 7.737, 21.727], [5.55, 10.46, 21.534], [0.656, 2.432, 18.125], [9.05, 7.737, 21.726], [7.302, 5.251, 23.488], [10.383, 7.832, 17.933], [8.831, 1.04, 15.075], [9.053, 10.46, 21.534], [0.3, 2.81, 23.538], [9.05, 3.958, 23.115], [8.893, 5.262, 19.323], [7.063, 7.135, 16.44], [3.8, 5.251, 23.488], [9.049, 2.486, 21.726], [3.592, 7.219, 17.364], [3.8, 8.059, 23.54], [7.3, 2.809, 23.544], [9.266, 0.048, 19.493], [0.383, 1.253, 19.887], [0.011, 3.35, 16.482], [9.052, 9.207, 23.117], [0.301, 8.059, 23.54], [0.301, 0.002, 23.491], [8.688, 9.294, 18.062], [1.761, 5.322, 19.382], [3.744, 5.933, 19.643], [7.271, 6.42, 19.908], [5.38, 3.258, 18.509], [7.42, 3.96, 19.814], [3.199, 8.62, 18.75], [0.3, 5.252, 23.488], [2.051, 3.957, 23.115], [8.013, 0.052, 16.533], [8.595, 3.39, 15.103], [5.149, 8.234, 16.325], [7.3, 10.5, 23.491], [3.769, 1.094, 19.742], [6.435, 1.129, 17.204], [9.052, 5.211, 21.531], [7.524, 1.121, 19.886], [2.051, 10.46, 21.534], [5.551, 5.211, 21.532], [5.551, 2.486, 21.728], [8.774, 6.587, 17.618], [5.551, 3.958, 23.115], [7.3, 6.622, 22.015], [3.639, 2.865, 16.351], [9.198, 1.387, 17.882], [0.058, 6.511, 19.842], [2.051, 2.486, 21.726], [8.418, 3.976, 17.44], [3.801, 2.81, 23.541], [3.8, 1.371, 22.016], [5.672, 5.154, 19.402], [7.301, 8.059, 23.542], [2.05, 5.211, 21.532], [2.051, 9.207, 23.116], [2.586, 7.861, 15.646], [7.655, 8.83, 15.754], [0.3, 6.621, 22.014], [5.552, 9.208, 23.117], [0.299, 1.371, 22.015], [2.05, 7.738, 21.724], [3.8, 0.001, 23.492], [0.424, 9.239, 19.286], [3.453, 5.265, 16.49], [2.276, 10.203, 19.41], [0.344, 8.428, 16.121], [7.3, 1.372, 22.017], [3.8, 6.622, 22.014], [7.304, 2.495, 18.469], [0.135, 4.002, 19.327], [6.502, 6.207, 12.327], [9.192, 3.605, 16.327], [3.183, 4.01, 16.896], [0.968, 8.164, 13.828], [7.279, 6.825, 13.313], [1.326, 8.153, 15.192], [2.999, 4.974, 11.755], [4.872, 9.554, 16.0], [3.386, 5.957, 14.339], [4.183, 10.328, 16.84], [1.592, 6.629, 17.882], [1.131, 1.522, 12.291], [5.392, 10.114, 14.867], [2.376, 3.811, 18.086], [8.911, 2.224, 14.424], [2.062, 1.021, 17.836], [7.117, 6.424, 14.606]]}, "structure_after_r2SCAN": {"cell_angstrom": [10.5, 10.5, 29.0], "elements": "O Si Si O O O Si O O O O Si O Si Si O Si Si O O O Si Si O O O O O O O O O Si O O O Si Si O O O Si O O O O Si O Si O Si O O O O Si O O Si Si O O Si Si O O Si O Si O O O Hf O O Hf O O Hf O O O Hf Hf Hf O O Hf O O Hf O O Hf O O O Hf O O O O O O Hf Hf O O O O O O O O O O O Hf Hf O O O O O O Hf Hf O O Hf O O Hf Hf Hf O O O O Hf O Hf Hf Hf O O B B O B B Ag B Ag O O O O O B O O", "tags": "110111100111101011111011101101111001010000000011000001100111110010010000122122112221122122111222111111122111211212221221112122122211222221111221111111111111111111", "positions_angstrom": [[1.566, 2.501, 9.742], [1.956, 8.142, 9.598], [0.545, 3.571, 9.057], [5.252, 6.611, 17.434], [10.463, 4.408, 10.294], [6.95, 10.208, 12.756], [4.92, 2.633, 11.75], [4.433, 6.752, 5.47], [5.133, 9.379, 5.966], [8.368, 9.445, 10.652], [4.83, 5.476, 9.71], [9.629, 5.566, 11.062], [9.118, 2.407, 12.912], [8.955, 9.348, 7.106], [5.469, 10.492, 13.264], [5.259, 4.156, 5.526], [1.161, 7.561, 12.294], [8.265, 9.405, 12.291], [2.687, 7.074, 12.331], [5.25, 2.188, 10.218], [8.531, 4.912, 12.072], [8.358, 6.497, 8.36], [3.966, 9.826, 11.092], [5.825, 3.846, 12.308], [3.303, 3.0, 11.691], [4.256, 7.725, 7.907], [8.956, 6.494, 9.883], [0.123, 6.33, 12.058], [6.817, 6.023, 8.284], [5.076, 1.488, 12.833], [9.564, 10.277, 12.767], [8.103, 7.9, 12.836], [5.891, 0.838, 9.548], [9.848, 2.943, 8.083], [9.446, 10.3, 8.32], [4.301, 9.513, 12.661], [4.066, 5.213, 5.904], [2.145, 1.934, 11.143], [5.896, 3.523, 7.936], [5.955, 1.586, 6.011], [10.474, 4.151, 5.793], [6.244, 3.152, 6.39], [1.408, 8.662, 8.143], [2.59, 8.597, 5.903], [10.284, 9.016, 6.181], [8.441, 7.936, 7.68], [6.956, 4.859, 11.718], [9.741, 1.199, 10.59], [6.064, 0.06, 6.624], [7.864, 3.404, 6.204], [1.165, 8.214, 6.61], [2.559, 4.74, 5.456], [1.379, 4.453, 7.96], [7.462, 1.096, 9.436], [2.955, 0.576, 10.918], [1.242, 4.994, 6.408], [0.971, 6.608, 6.439], [2.416, 6.574, 9.381], [9.981, 1.244, 12.201], [8.788, 0.222, 9.733], [5.448, 10.169, 10.55], [7.08, 4.296, 10.189], [9.262, 3.897, 6.868], [3.867, 6.323, 8.697], [3.369, 8.75, 10.097], [5.434, 0.229, 8.124], [4.122, 8.143, 6.309], [0.952, 8.392, 10.85], [6.134, 4.733, 8.998], [9.126, 5.378, 7.51], [7.634, 10.082, 6.467], [3.843, 5.244, 7.503], [3.75, 1.967, 17.427], [5.08, 8.177, 21.399], [5.078, 10.901, 21.206], [0.161, 2.815, 17.779], [8.579, 8.177, 21.398], [6.831, 5.691, 23.16], [9.979, 8.232, 17.635], [8.258, 1.317, 14.803], [8.582, 10.9, 21.206], [-0.172, 3.25, 23.21], [8.579, 4.398, 22.787], [8.441, 5.659, 19.03], [6.726, 7.448, 16.21], [3.328, 5.692, 23.16], [8.577, 2.926, 21.398], [3.257, 7.622, 17.242], [3.328, 8.5, 23.212], [6.829, 3.249, 23.216], [8.765, 0.455, 19.16], [-0.105, 1.672, 19.547], [-0.47, 3.714, 16.125], [8.58, 9.647, 22.789], [-0.17, 8.499, 23.212], [-0.17, 0.442, 23.163], [8.148, 9.641, 17.805], [1.298, 5.708, 19.065], [3.292, 6.359, 19.282], [6.814, 6.815, 19.582], [4.903, 3.648, 18.182], [6.972, 4.337, 19.466], [2.812, 9.11, 18.506], [-0.172, 5.692, 23.16], [1.58, 4.397, 22.787], [7.414, 0.3, 16.214], [8.145, 3.666, 14.72], [4.893, 8.739, 16.318], [6.829, 10.94, 23.163], [3.282, 1.541, 19.416], [5.879, 1.429, 17.028], [8.581, 5.651, 21.203], [7.072, 1.564, 19.576], [1.58, 10.9, 21.206], [5.08, 5.651, 21.204], [5.08, 2.926, 21.4], [8.412, 6.927, 17.326], [5.08, 4.398, 22.787], [6.829, 7.062, 21.687], [3.179, 3.278, 16.032], [8.681, 1.739, 17.521], [-0.396, 6.918, 19.526], [1.58, 2.926, 21.398], [7.906, 4.34, 17.026], [3.329, 3.25, 23.213], [3.329, 1.811, 21.688], [5.226, 5.506, 19.102], [6.83, 8.499, 23.214], [1.578, 5.651, 21.204], [1.579, 9.647, 22.788], [2.363, 8.226, 15.485], [7.515, 9.012, 15.442], [-0.172, 7.061, 21.686], [5.08, 9.648, 22.789], [-0.172, 1.811, 21.687], [1.579, 8.178, 21.396], [3.329, 0.441, 23.164], [-0.042, 9.665, 18.942], [3.053, 5.663, 16.32], [1.789, 10.651, 19.106], [0.093, 8.82, 15.872], [6.828, 1.812, 21.689], [3.329, 7.062, 21.686], [6.831, 2.878, 18.108], [-0.346, 4.406, 18.969], [6.459, 6.357, 12.074], [8.707, 3.946, 15.953], [2.735, 4.398, 16.637], [0.799, 8.347, 13.65], [7.099, 6.998, 13.141], [1.11, 8.47, 15.014], [2.935, 5.087, 11.811], [4.572, 9.989, 15.854], [3.383, 6.301, 14.263], [3.633, 10.78, 16.334], [1.203, 7.068, 17.637], [1.046, 1.686, 12.297], [5.473, 10.485, 14.873], [1.894, 4.175, 17.788], [8.52, 2.465, 14.149], [1.581, 1.418, 17.503], [6.716, 6.658, 14.399]]}, "run_times": ["melt and quench of 2 cells with the learned potential PET-MAD, 64 runs (162 atoms): 2,825 to 5,617 s each on 4 vCPUs (AMD EPYC, Intel Xeon).", "r²SCAN relaxation, 127 runs (162 atoms): 125 to 1,172 s each on 16 vCPUs (AMD EPYC, Intel Xeon).", "HSE06 single point, 4 runs (162 atoms): 470 to 717 s each on 16 vCPUs (AMD EPYC, Intel Xeon)."]}